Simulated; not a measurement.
{"formula": "Mn3Rh4Al", "space_group": "Pmmm", "property": "altermagnetism and spin splitting", "method": {"name": "r²SCAN", "program": "dft", "known_error": "Its classing of a given order agreed with a second analysis for all 137 antiferromagnets in our tests, so it is as sure as the calculated order and structure."}, "notes": ["These values belong to the calculated collinear order, which may well not be the real one, and another order would have others.", "The remaining notes are on the crystal's structure and ground state.", "r²SCAN can give a metal moments that are too large, or that the real one lacks, and can choose the wrong order.", "r²SCAN's large moments on Mn made several metals' volumes over 5% too large in our tests."], "structure": {"cell": {"a": 3.037, "b": 4.248, "c": 8.54}, "sites": [["Mn", "1a", 0, 0, 0], ["Mn", "2r", 0, 0.5, 0.2487], ["Rh", "1f", 0.5, 0.5, 0], ["Rh", "1h", 0.5, 0.5, 0.5], ["Rh", "2s", 0.5, 0, 0.2579], ["Al", "1c", 0, 0, 0.5]], "relaxed_in": "r²SCAN", "starting_structure": "a calculated one from the Alexandria database"}, "values": {"is_altermagnet": false, "largest_spin_moment_within_a_sphere_μB": 3.88}, "ground_state": {"method": "r²SCAN", "program": "dft", "energy_above_hull_meV_per_atom": 0, "magnetic_order": "antiferromagnetic"}, "notes_on_the_results": {"notes": ["In the calculated order, spins are parallel out to 4.27 Å, and opposed in all of the Mn2–Mn2 pairs at 4.29 Å and in none at 5.22 Å. An element's sites are numbered as they come in the structure. The real crystal's pattern can be another.", "It isn't an altermagnet, since a translation takes one spin's atoms to the other's, which makes the two spins' bands the same at every k-point. None of the orders that were searched is one."]}}